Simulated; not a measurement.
{"step": "MoNI3* → MoNI2* + I*", "face": "β-Mo₂N(001)", "about": "Part of a network of reactions for the thermal atomic layer deposition of Mo2N on itself. The slab was cut from the crystal at rev-vdW-DF2's lattice (a = 4.244, c = 7.987 Å), and is 10.3 Å thick, with its lowest 67% of atoms held and Mo and N outermost. In rev-vdW-DF2 it had the lowest surface energy of 12 endings with the film's own formula, of 8 low-index faces that aren't polar, each in its smallest cell. In rev-vdW-DF2's tests of this slab with Cl, CO and an adatom, a finer k-mesh than the energies' moved an energy of adsorption by up to 0.03 eV (1.3%), a wider cell (where the site was the same) by 0.01 eV (0.4%), and more held layers by 0.01 eV (0.6%), where the percentages are of those energies' mean size. In rev-vdW-DF2 3.5% of the bulk crystal's phonon modes are imaginary, down to 125i cm⁻¹, so it may distort, though this slab didn't. By that functional's static energies this ending would take up more N wherever the film is stable, so a lone fragment here binds to a face that would probably be partly covered. Vibrations are taken on a rigid slab, so by the reduced mass the stretch of a bond to one of its N, other than H's, can be a quarter or more too low. The film is taken to be this form of the crystal, though it may grow in another, or be amorphous.", "method": "Plane-wave PAW DFT in our DFT code. rev-vdW-DF2 made the structures and vibrations, from starts that learned potentials proposed, and r²SCAN+rVV10, optB88-vdW and RPBE are single points on those structures. optB88-vdW is close kin to rev-vdW-DF2, so their agreement shows little, and RPBE has no dispersion, so it binds large fragments too weakly. A star marks what is adsorbed. Each fragment is alone in its cell on a clean face, where a film that grows is crowded and rough. Energies are electronic, with no zero-point energy unless they say so. The slab is Mo72N36, with its lowest 72 atoms held, in a cell of 1.08 nm² by 25 Å, with a dipole correction. Its k-mesh is 2×2 shifted for structures and 3×3 shifted for energies, which are extrapolated from a Gaussian smearing of 0.2 eV. Each energy had a search for lower electronic states. rev-vdW-DF2's also tested for a magnet, and the other methods have spin only where it found one. Wavenumbers are with the slab held still, so by the reduced mass the stretch of a bond to one of its atoms is too low, by up to about half where that atom is much the lighter. Reactants and products are each at their lowest found, and apart, from runs that aren't among those timed here. Atoms count as bonded within 1.22 times the sum of their covalent radii plus 0.1 Å, and hollows of different stacking aren't told apart.", "search": "The learned potential PET-MAD began 18 scans and 40 guesses with the bonds half made, and refined the lowest, which it also tried at 24 other places. Another learned potential climbed from 32 copies of the lowest tops. DFT tried 3 of the lowest paths, and a lower one may exist. Moves between sites and conformers are taken to be faster than the step. One calculator jumped between all these structures, which is the likely cause of any warning on its trajectory's energy.", "known_errors": ["Against 15 barriers of small molecules on Ru, Rh, Ir and NiAl, derived from measurements (three are those of functionals that match molecular beams, one of them RPBE), the mean absolute error was 0.41 eV (46% of the mean size) in rev-vdW-DF2, 0.50 (55%) in r²SCAN+rVV10, 0.35 (39%) in optB88-vdW and 0.16 (18%) in RPBE. On average rev-vdW-DF2 put the 7 from the gas 0.56 eV (77%) too low, the 5 splittings on the surface 0.29 eV (31%) too low and the 3 recombinations 0.28 eV (22%) too high. In rev-vdW-DF2, 29 differences between them of over 0.2 eV (0.87 on average) were 58% off, and 86% had the right sign. So rev-vdW-DF2 missed our pass mark (0.2 eV and 25%, with differences under 50% off and 85% right in sign). RPBE met it. Trends between faces are barely tested. No measured case had a halogen, a precursor or a large ligand, or was on Mo or a silicide.", "In all 26 whole reactions that were checked against tabulated enthalpies (of metal halides, carbonyls and RuO₄), all four methods put the way from the gaseous precursor to the film too far uphill, by a mean 1.6 to 1.9 eV a molecule (47% to 57% of the mean size). Their spread doesn't show this error, and how it's shared among the steps is unknown.", "A random 162 steps were searched again on PET-MAD alone, about three times as hard and from another seed. In rev-vdW-DF2 its top was over 0.1 eV lower (about 14% of a typical barrier) in 24, and that much higher in 11. Only 10 of the lower ones were converged saddles that lead to the products, and those were at most 0.5 eV lower.", "As a test of the program alone, VASP made r²SCAN+rVV10 single points on the same structures for 1099 steps of smaller fragments without spin. Its barriers differed from our DFT code's by a mean 0.004 eV (0.6% of their mean size), and by at most 0.03."], "outcome": "The top is a saddle that was converged on DFT's forces, with a negative curvature along its mode. DFT relaxations from its two sides gave the structures before and after it. Those could stop at 0.05 eV/Å, so either may be a shelf and no true minimum.", "top_above_the_reactants_eV": {"rev-vdW-DF2": 0.04, "r²SCAN+rVV10": 0.04, "optB88-vdW": 0.04, "RPBE": 0.05, "range": "0.01 eV, of values near zero (0.00 eV without RPBE)"}, "reaction_energy_eV": {"rev-vdW-DF2": -0.45, "r²SCAN+rVV10": -0.48, "optB88-vdW": -0.4, "RPBE": -0.42, "range": "0.08 eV, 18% of their mean size (0.08 eV without RPBE)", "signs": "agree"}, "rates": {"about": "By transition-state theory, at kT/h over the highest in free energy of the top and the two sides, with no tunnelling, diffusion or count of equivalent paths. Where two fragments meet, a constant is per site, and is to be multiplied by both coverages. The adsorbate's atoms vibrate harmonically on a rigid slab, with imaginary modes and those under 50 cm⁻¹ raised to that, which understates the entropy of what is loosely bound.", "°C": [200, 300, 400], "forward": {"rev-vdW-DF2_zero_point_change_to_the_top_eV": -0.01, "rev-vdW-DF2_prefactor_over_the_top_at_300_°C_per_s": "1.8e+12", "log10_rate_constant_per_s": {"rev-vdW-DF2": [11.9, 12.0, 12.0], "r²SCAN+rVV10": [11.9, 12.0, 12.0], "optB88-vdW": [11.9, 12.0, 12.0], "RPBE": [11.8, 11.9, 11.9], "range": [0.1, 0.1, 0.1], "range_without_RPBE": [0.0, 0.0, 0.0]}}, "backward": {"rev-vdW-DF2_zero_point_change_to_the_top_eV": 0.0, "rev-vdW-DF2_prefactor_over_the_top_at_300_°C_per_s": "1.2e+12", "log10_rate_constant_per_s": {"rev-vdW-DF2": [6.9, 7.8, 8.4], "r²SCAN+rVV10": [6.6, 7.5, 8.2], "optB88-vdW": [7.4, 8.2, 8.8], "RPBE": [7.1, 7.9, 8.6], "range": [0.8, 0.7, 0.6], "range_without_RPBE": [0.8, 0.7, 0.6]}}}, "in_rev-vdW-DF2": {"apart": {"MoNI3*": "Mo to 3 Mo; I to 2 Mo; I to 1 Mo; I to 4 Mo; N to 2 Mo", "MoNI2*": "Mo to 4 Mo; I to 2 Mo (×2); N to 2 Mo", "I*": "I to 4 Mo"}, "along_the_path": {"before": {"eV_against_the_top_on_the_structures_mesh": -0.04, "parting_Mo1–I2_Å": 2.9, "bonded": "Mo to 3 Mo; I to 2 Mo; I to 4 Mo; I to 1 Mo; N to 2 Mo"}, "top": {"eV_against_the_top_on_the_structures_mesh": 0.0, "parting_Mo1–I2_Å": 3.31, "bonded": "Mo to 3 Mo; I to 2 Mo; I to 4 Mo; I to 1 Mo; N to 2 Mo"}, "after": {"eV_against_the_top_on_the_structures_mesh": -0.31, "parting_Mo1–I2_Å": 4.63, "bonded": "Mo to 4 Mo; I to 4 Mo; I to 3 Mo; I to 2 Mo; N to 2 Mo"}}, "at_the_top": {"bonds_to_the_slab_Å": {"Mo1–Mo(s)": [2.4, 2.94, 3.06], "I2–Mo(s)": [2.88, 2.96], "I3–Mo(s)": [2.97, 3.02, 3.1, 3.3], "I4–Mo(s)": [2.87], "N5–Mo(s)": [1.95, 2.26]}, "own_bonds_Å": {"Mo1–I2": 3.31, "Mo1–I3": 3.19, "Mo1–I4": 2.75, "Mo1–N5": 1.81}, "bader_charge_e": -1.52, "bader_charges_e": {"Mo1": 0.85, "I2": -0.42, "I3": -0.44, "I4": -0.41, "N5": -1.1}, "work_function_eV": {"clean": 4.15, "with_it": 4.21}, "d_band_centre_of_the_bonded_atoms_when_clean_eV": -0.3, "largest_move_of_a_slab_atom_Å": 0.33, "wavenumbers_cm-1": "45i 38 41 50 57 60 89 98 109 146 156 197 297 401 763", "structure_Å": "Mo1 0.00 0.00 1.80; I2 -2.34 2.32 2.21; I3 2.25 2.27 1.98; I4 1.67 -2.05 2.56; N5 -1.42 -0.96 1.20; Mo(s) 0.91 0.84 -0.25; Mo(s) 0.92 -2.12 -0.21; Mo(s) -2.06 0.72 -0.16; Mo(s) -2.07 3.80 -0.34; Mo(s) 3.95 3.89 -0.32; Mo(s) 1.05 3.89 -0.27; Mo(s) 3.97 0.98 -0.26; Mo(s) -2.05 -2.08 -0.26"}}, "doubts": ["Some of these results are doubtful; see the notes after them."], "notes_on_the_results": {"doubts": ["MoNI3* had the program's warning on its electronic state: density in vacuum.", "The top had the program's warning on its electronic state: density in vacuum."]}, "run_times": ["a search for a fragment's poses with the learned potential PET-MAD (113 atoms): 807 s on 16 vCPUs (AMD EPYC).", "a search for a step's saddles with the learned potential PET-MAD (113 atoms): 770 s on 16 vCPUs (AMD EPYC).", "rev-vdW-DF2 search for a saddle and its ends in our DFT code, with the learned potential PET-MAD choosing the steps, 2 runs (113 atoms): 2,626 to 3,314 s each on 16 vCPUs (AMD EPYC, Intel Xeon).", "rev-vdW-DF2 relaxation of a slab in our DFT code (108 atoms): 56 s on 16 vCPUs (AMD EPYC).", "rev-vdW-DF2 single point on a slab in our DFT code, with a search for lower electronic states, 3 runs (108 to 113 atoms): 35 to 567 s each on 16 vCPUs (AMD EPYC, Intel Xeon).", "r²SCAN+rVV10 single point on a slab in our DFT code, with a search for lower electronic states, 2 runs (108 to 113 atoms): 332 to 856 s each on 16 vCPUs (AMD EPYC, Intel Xeon).", "optB88-vdW single point on a slab in our DFT code, with a search for lower electronic states, 2 runs (108 to 113 atoms): 191 to 247 s each on 16 vCPUs (Intel Xeon).", "RPBE single point on a slab in our DFT code, with a search for lower electronic states, 2 runs (108 to 113 atoms): 140 to 180 s each on 16 vCPUs (Intel Xeon).", "searches for saddles and their ends with a learned potential, and not DFT (113 atoms): 35 s on one shared H100.", "rev-vdW-DF2 force constants of an adsorbate by finite differences in our DFT code (113 atoms): 629 s on 16 vCPUs (AMD EPYC)."]}